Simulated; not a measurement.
{"formula": "NiCr3(OH)6Cl2", "space_group": "R-3m", "property": "electric field gradients and quadrupole couplings", "method": {"name": "r²SCAN+U (U = 2.4 eV on Ni and 1 eV on Cr)", "program": "our DFT code", "known_error": "In our tests on 74 crystals, none a known magnet or with a U, 83 quadrupole couplings lay typically 10% from the measured ones, but small ones can be far off, and in four salts with nearly degenerate d orbitals Fe's Mössbauer splittings were mostly 1.6 to 3 times too large."}, "notes": ["The gradients are for atoms at rest. Vzz is the tensor's principal value of largest size. A coupling is the size of eQVzz/h, for the isotope's tabulated quadrupole moment Q (Stone, IAEA, INDC(NDS)-0833, 2021).", "The gradient at Ni is less sure than the known error says. In our repeats of gradients over 0.3 × 10²¹ V/m² that passed our other checks, our DFT code's and VASP's sizes differed by over a quarter at 17 of 48 sites of Ni and 12 of 44 of Ir, against 4% of all others.", "The gradients are those of the magnetic state, whose order, uneven filling of the orbitals or slight distortion can give a site a gradient or an asymmetry that the structure's symmetry forbids. Where it makes a site's atoms differ, the largest is given. An NQR line leaves out the hyperfine field of that order, which would split it.", "Our tests had no ²H. Where water or a CH₃, NH₃ or NH₄ group turns, a measured coupling is an average, and can be far smaller.", "The remaining notes are on the crystal's structure and ground state.", "In our tests on oxides, the gap in r²SCAN with a U missed measured ones by 0.5 eV on average, and was about as often too wide as too narrow.", "r²SCAN+U can choose the wrong magnetic order, or give one to a crystal that really has none."], "caution": "The crystal's structure or ground state is in some doubt; see the notes after the results.", "values": {"sites": {"Ni": {"Vzz_1e21_V_per_m2": -0.6, "asymmetry": 0.0, "isotope": "61Ni", "quadrupole_coupling_size_MHz": 2.34, "highest_NQR_line_MHz": 1.17}, "Cr": {"Vzz_1e21_V_per_m2": 1.72, "asymmetry": 0.25, "isotope": "53Cr", "quadrupole_coupling_size_MHz": 6.26, "highest_NQR_line_MHz": 3.16}, "O": {"Vzz_1e21_V_per_m2": 9.0, "asymmetry": 0.19, "isotope": "17O", "quadrupole_coupling_size_MHz": 5.57, "highest_NQR_line_MHz": 1.66}, "H": {"Vzz_1e21_V_per_m2": 3.76, "asymmetry": 0.02, "isotope": "2H", "quadrupole_coupling_size_MHz": 0.26, "highest_NQR_line_MHz": 0.196}, "Cl": {"Vzz_1e21_V_per_m2": 1.46, "asymmetry": 0.0, "Vzz_axis": "along c", "isotope": "35Cl", "quadrupole_coupling_size_MHz": 2.89, "highest_NQR_line_MHz": 1.45}}}, "structure": {"cell": {"a": 7.132, "c": 13.799}, "sites": [["Ni", "3a", 0, 0, 0], ["Cr", "9d", 0.5, 0, 0.5], ["O", "18h", 0.1246, 0.8754, 0.1023], ["H", "18h", 0.1377, 0.8623, 0.5951], ["Cl", "6c", 0, 0, 0.3136]], "relaxed_in": "r²SCAN+U (U = 2.4 eV on Ni and 1 eV on Cr)", "starting_structure": "a calculated one from the Open Quantum Materials Database"}, "ground_state": {"method": "r²SCAN+U", "program": "our DFT code", "energy_above_hull_meV_per_atom": 59, "magnetic_order": "ferrimagnetic"}, "notes_on_the_results": {"notes": ["By Löwdin's projections, Cl's p orbital along the axis of Vzz holds 1.85 electrons, and the two across it 1.88 each on average. These counts move charge from anions to cations, so they compare only between sites with like neighbours, and to about 0.03 electron. In our tests an imbalance of under 0.2 electron followed the gradient poorly.", "The remaining notes are on the crystal's structure and ground state.", "The lowest calculated mixture of competing phases rests on the fitted energy of Ni, with which that metal's compounds are usually off by 0.1 eV for each of its atoms, and seldom by over 0.3. Alloys and other metal-rich compounds of Ni are left out in r²SCAN+U, and one of them might lower the mixture.", "The electrons with a U may settle in several states, and this is the lowest that a search found in this cell."]}, "run_times": {"this_property": ["Our DFT code, r²SCAN+U single point with electric field gradients (18 atoms, 243 k-points, spin-polarised): 10 s on 16 vCPUs (AMD EPYC).", "Our DFT code, r²SCAN+U single point (18 atoms, 243 k-points, spin-polarised): 17 s on 16 vCPUs (AMD EPYC).", "Together these used 7.2 vCPU-minutes."]}}